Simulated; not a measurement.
{"formula": "C19H15NO2S", "space_group": "P-1", "property": "refractive index and optical absorption", "method": {"name": "r²SCAN+rVV10 by independent particles, moved to HSE06's gap, without excitons, local fields, phonons or spin–orbit coupling", "program": "dft", "known_error": "In our tests on three crystals of molecules or rare-gas atoms the refractive index was 6 to 9% too high, partly because their relaxed cells are denser than the measured ones."}, "notes": ["Local fields, which are strong in a molecule or a molecular ion, would lower the index most along its bonds, and can halve the birefringence, though they hardly changed a carbonate's.", "The onsets rest on HSE06's gap, which is too narrow in such crystals, and leave out excitons, which lower a real edge and so take back much of that error, or reverse it. In our two tests, that gap lay 0.3 and 0.4 eV above the measured edge of absorption.", "Coordinates of k are in the reciprocal axes of the conventional cell.", "The remaining notes are on the crystal's structure and ground state.", "In a crystal of molecules, the gap in r²SCAN+rVV10 was typically 35 to 45% narrower than by G₀W₀ in our tests."], "structure": {"cell": {"a": 8.08, "b": 9.077, "c": 11.294, "alpha": 66.39, "beta": 76.45, "gamma": 84.24}, "sites": [["C", "2i", -0.0044, 0.3337, 0.435], ["C", "2i", 0.0276, 0.3717, 0.2066], ["C", "2i", 0.0714, 0.6717, 0.666], ["C", "2i", 0.1028, 0.196, 0.7584], ["C", "2i", 0.1326, 0.1972, 0.8725], ["C", "2i", 0.1619, 0.3836, 0.4091], ["C", "2i", 0.1537, 0.0625, 0.7235], ["C", "2i", 0.1948, 0.4208, 0.1789], ["C", "2i", 0.2133, 0.0655, 0.9583], ["C", "2i", 0.2413, 0.0646, 0.0768], ["C", "2i", 0.2338, 0.9335, 0.8035], ["C", "2i", 0.2595, 0.4263, 0.2811], ["C", "2i", 0.266, 0.9301, 0.9226], ["C", "2i", 0.3296, 1.0009, 0.3599], ["C", "2i", 0.317, 0.9326, 0.1588], ["C", "2i", 0.3575, 0.8941, 0.2858], ["C", "2i", 0.3481, 0.7971, 0.0051], ["C", "2i", 0.3708, 0.801, 0.1204], ["C", "2i", 0.4304, 0.7458, 0.3218], ["H", "2i", 0.0255, 0.6342, 0.8711], ["H", "2i", 0.0827, 0.7015, 0.466], ["H", "2i", 0.0378, 0.2976, 0.6961], ["H", "2i", 0.0931, 0.2995, 0.8995], ["H", "2i", 0.129, 0.0621, 0.6333], ["H", "2i", 0.2019, 0.7083, 0.6451], ["H", "2i", 0.1953, 0.0355, 0.3799], ["H", "2i", 0.2017, 0.1671, 0.1032], ["H", "2i", 0.2167, 0.3874, 0.4867], ["H", "2i", 0.2747, 0.4509, 0.0811], ["H", "2i", 0.2743, 0.8309, 0.7771], ["H", "2i", 0.3706, 0.9429, 0.4537], ["H", "2i", 0.4014, 0.1123, 0.3021], ["H", "2i", 0.3932, 0.6986, 0.9749], ["H", "2i", 0.4793, 0.6748, 0.4089], ["O", "2i", 0.4377, 0.5181, 0.8711], ["O", "2i", 0.4678, 0.5792, 0.6315], ["N", "2i", 0.4458, 0.6877, 0.2212], ["S", "2i", 0.4678, 0.4935, 0.2494]], "relaxed_in": "r²SCAN+rVV10", "starting_structure": "a measured one from the Crystallography Open Database"}, "values": {"refractive_index_at_long_wavelengths": 1.88, "electronic_permittivity": 3.54, "refractive_index_at_589_nm": 1.98, "refractive_index_at_589_nm_by_polarisation": {"at 32° from a": 1.73, "at 16° from b": 1.95, "at 37° from c": 2.22}, "birefringence_at_long_wavelengths": 0.39, "birefringence_at_589_nm": 0.48, "abbe_number": 10, "onset_of_direct_absorption_at_1_per_μm_eV": 2.98, "onset_above_band_gap_eV": 0.05, "onset_of_direct_absorption_at_10_per_μm_eV": 3.35, "direct_absorption_at_589_nm_per_μm": 0, "efficiency_of_an_ideal_solar_cell_0.5_μm_thick_by_direct_absorption_percent": 4.8}, "ground_state": {"method": "r²SCAN+rVV10", "program": "dft", "energy_above_hull_meV_per_atom": 204, "magnetic_order": "none"}, "notes_on_the_results": {"notes": ["Every transition is moved up by 0.62 eV, which makes the least direct gap 2.94 eV, as in HSE06. That is also its band gap, to within 0.02 eV.", "The transition across r²SCAN+rVV10's least direct gap, at the zone-boundary point k = (0.5, 0.5, 0), is forbidden or nearly so: its Kane energy 2|p|²/m is under 0.01 eV. The first transition at that point whose mean Kane energy is 1 eV or more lies 1.42 eV higher.", "Some polarisation reaches 1 per μm at 2.96 eV, and at 3.35 eV all of them do, a spread of 0.39 eV. The first polarisation lies at 39° from b and the last at 15° from c, 83° apart.", "Up to 10 eV, the mean ε₂, smoothed by 0.1 eV, has 6 peaks, of which the lowest in energy and the most prominent are 2.3 at 3.5 eV, 7.4 at 4.5 eV, 3.5 at 5.5 eV and 3.4 at 6.0 eV.", "Sunlight (AM1.5G) offers 2.2 mA/cm² above the band gap of 2.93 eV, of which a film 500 nm thick on a mirror, with no reflection at its front, absorbs 2.0. With only the radiative loss of a perfect absorber with that gap, a film's efficiency would be 4.8%.", "The remaining notes are on the crystal's structure and ground state.", "Its volume ends 6% smaller than in the measured structure from which it began. The calculation leaves out thermal and zero-point expansion."]}, "run_times": {"this_property": ["HSE06 single point with band energies (76 atoms, 12 k-points, bands at 5 k-points): 33 s on 32 vCPUs (Intel Xeon).", "r²SCAN+rVV10 single point with independent-particle optics (76 atoms, 30 k-points, 295 bands, k·p interpolation between the k-points): 52 s on 16 vCPUs (AMD EPYC).", "r²SCAN+rVV10 single point with independent-particle optics (76 atoms, 30 k-points, 1 k-point for the optics, 98 empty bands): 40 s on 16 vCPUs (AMD EPYC).", "Together these used 42 vCPU-minutes."]}}